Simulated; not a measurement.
{"formula": "Ba2RhPtZn6", "space_group": "Fm-3m", "property": "optical response and colour of a metal", "method": {"name": "r²SCAN", "program": "dft", "known_error": "In our tests on 21 metals, its reflectance near 633 nm missed the measured one by 4 percentage points in the median, but by 19 to 28 in copper, TiN and AuAl₂, and in an earlier test by 38 in VN."}, "notes": ["The spectrum is that of independent particles, without local fields or spin–orbit coupling. The free electrons' damping isn't calculated, but taken as 0.1 eV. The transitions between bands are smeared by 0.1 eV, and their lifetimes, which would smooth peaks and dips, are left out.", "A reflectance is a flat surface's at normal incidence, and the colour is that of its mirror reflection in daylight. They and ε are means over polarisations. The film is free-standing and has that mean ε, and the sunlight is AM1.5G. The sphere is far smaller than the wavelength, and a value for a range is a mean over photon energy.", "The lowest plasmon is taken as the first energy at which ε₁ rises through zero with an ε₂ under 2, or under 5 if that zero is sharp. The strongest peak of energy loss can lie far higher. Over 8 eV ε₁ often grazes zero, so the plasmon can be many eV wide, and another zero could have counted. Its energy hasn't been tested against measurement."], "structure": {"cell": {"a": 9.75}, "sites": [["Ba", "8c", 0.25, 0.25, 0.25], ["Rh", "4a", 0, 0, 0], ["Pt", "4b", 0.5, 0.5, 0.5], ["Zn", "24e", 0.2476, 0, 0]], "relaxed_in": "r²SCAN", "starting_structure": "a calculated one from the Alexandria database"}, "values": {"unscreened_plasma_energy_of_free_electrons_eV": 3.54, "lowest_plasmon_eV": 10.62, "interband_onset_eV": null, "reflectance_percent": {"450 nm": 45, "550 nm": 36, "633 nm": 35, "650 nm": 35}, "permittivity_at_633_nm": {"ε1": 9.2, "ε2": 9.0}, "interband_ε2": {"0.5 eV": 4.8, "0.75 eV": 14, "1 eV": 10, "1.25 eV": 3.2, "1.5 eV": 3.2, "2 eV": 9.0, "3 eV": 15, "5 eV": 6.6}, "colour_CIELAB": {"L*": 67, "a*": 3, "b*": -10, "C*": 11}, "sunlight_absorbed_by_an_opaque_piece_percent": 59, "daylight_through_a_10_nm_film_percent": 38, "absorption_of_a_small_sphere_in_water_um2_per_um3": {"400 to 700 nm": 11, "700 to 1350 nm": 10}, "mean_interband_ε2_from_800_to_2500_nm": 7.7}, "ground_state": {"method": "r²SCAN", "program": "dft", "energy_above_hull_meV_per_atom": 11, "magnetic_order": "none"}, "notes_on_the_results": {"notes": ["The mean ε₁ first rises through zero at 1.24 eV, but with an ε₂ of 3.9 that is too damped to count as a plasmon. With such a loss a zero counts only if its width is under a fifth of its energy, and this one's width is 0.26 eV, which depends on the assumed damping. The lowest zero that is sharp, or has little loss, is the plasmon at 10.62 eV.", "Up to 8 eV, the mean ε₂ of the transitions between bands has local peaks of 17 at 0.8 eV and 18 at 2.8 eV. It is already over 1 at 0.3 eV, the lowest energy that is looked at, so no onset is given. A clear window, in which it stays under 1 just above the plasmon, is looked for only where the plasmon lies under 5 eV.", "Between 0.5 and 5 eV, a small sphere of it in water absorbs with its most prominent peak at 1.17 eV, where its cross-section for each volume is 25 μm² per μm³ and ε is −2.4 + 4.9i. By 5 eV that cross-section has risen further, to 77. The sphere's plasmon needs ε₁ near −3.5 and a small ε₂."]}, "run_times": {"this_property": ["r²SCAN single point with independent-particle optics (10 atoms, 7×7×7 k-mesh, 150 bands, k·p interpolation between the k-points): 57 s on 4 vCPUs (AMD EPYC)."]}}